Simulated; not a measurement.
{"formula": "LaMgInBi3", "space_group": "P2_1/m", "property": "Bader charges", "method": {"name": "r²SCAN+rVV10, with Bader's analysis of the density", "program": "our DFT code", "known_error": "In our tests on over 100 crystals, our DFT code's and VASP's mean charges of an element differed by 0.01 e in the median, and by about 0.3 e at most, in perchlorates, where our DFT code's match a calculation with all the electrons."}, "notes": ["Sites are numbered by element in the order of the structure's list, and are given only where an element's atoms differ by 0.05 e or more.", "A Bader charge is not an oxidation state: in a salt it's usually smaller, and in an alloy it also counts how the atoms share the space.", "Our own script averages the atoms' charges, and gives any maximum of the density on a bond between two like atoms of a non-metal or metalloid to those atoms.", "Electrons between the atoms, as in an electride, count as an atom's unless the density has a maximum there.", "The values leave out spin–orbit coupling."], "values": {"mean_charges_e": {"La": 1.49, "Mg": 1.52, "In": 0.12, "Bi": -1.05}, "charges_of_unlike_sites_e": {"Bi1": -0.95, "Bi2": -1.46, "Bi3": -0.73}, "mean_basin_volumes_Å3": {"La": 25.3, "Mg": 8.2, "In": 26.5, "Bi": 42.0}}, "structure": {"cell": {"a": 6.958, "b": 4.653, "c": 11.656, "beta": 99.83}, "sites": [["La", "2e", 0.2242, 0.25, 0.3032], ["Mg", "2e", 0.6597, 0.25, 0.0921], ["In", "2e", 0.1339, 0.25, 0.6248], ["Bi", "2e", 0.053, 0.25, 0.8661], ["Bi", "2e", 0.5612, 0.25, 0.8353], ["Bi", "2e", 0.689, 0.25, 0.4716]], "relaxed_in": "r²SCAN+rVV10", "starting_structure": "a calculated one from the Alexandria database"}, "ground_state": {"method": "r²SCAN+rVV10", "program": "our DFT code", "energy_above_hull_meV_per_atom": 61, "magnetic_order": "none"}, "run_times": {"this_property": ["Our DFT code, r²SCAN+rVV10 single point with Bader charges (12 atoms, 252 k-points): 22 s on 16 vCPUs (AMD EPYC)."]}}